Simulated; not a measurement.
{"formula": "CrSbS2", "space_group": "R-3m", "property": "altermagnetism and spin splitting", "method": {"name": "r²SCAN", "program": "dft", "known_error": "Its classing of a given order agreed with a second analysis for all 137 antiferromagnets in our tests, so it is as sure as the calculated order and structure."}, "notes": ["These values belong to the calculated collinear order, which may well not be the real one, and another order would have others.", "The values leave out spin–orbit coupling.", "The remaining notes are on the crystal's structure and ground state.", "Without a U, r²SCAN can turn an insulating sulfide or selenide with moments into a metal, as r²SCAN did GaV₄S₈ in our tests, though most such metals had no gap in HSE06 either.", "r²SCAN can give a metal moments that are too large, or that the real one lacks, and can choose the wrong order."], "values": {"is_altermagnet": false, "largest_spin_moment_within_a_sphere_μB": 2.71}, "structure": {"cell": {"a": 3.477, "c": 24.065}, "sites": [["Cr", "3a", 0, 0, 0], ["Sb", "3b", 0, 0, 0.5], ["S", "6c", 0, 0, 0.3871]], "relaxed_in": "r²SCAN", "starting_structure": "a calculated one from the Alexandria database"}, "ground_state": {"method": "r²SCAN", "program": "dft", "energy_above_hull_meV_per_atom": 45, "magnetic_order": "antiferromagnetic"}, "notes_on_the_results": {"notes": ["In the calculated order, spins are parallel out to 6.95 Å, and opposed in all of the Cr–Cr pairs at 8.27 Å and in all at 8.97 Å. The real crystal's pattern can be another.", "It isn't an altermagnet, since a translation takes one spin's atoms to the other's, which makes the two spins' bands the same at every k-point. None of the orders that were searched is one."]}}